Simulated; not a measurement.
{"formula": "Sc4PdTe", "space_group": "Pnma", "property": "Bader charges", "method": {"name": "r²SCAN, with Bader's analysis of the density", "program": "our DFT code", "known_error": "In our tests on over 100 crystals, our DFT code's and VASP's mean charges of an element differed by 0.01 e in the median, and by about 0.3 e at most, in perchlorates, where our DFT code's match a calculation with all the electrons."}, "notes": ["Sites are numbered by element in the order of the structure's list, and are given only where an element's atoms differ by 0.05 e or more.", "A Bader charge is not an oxidation state: in a salt it's usually smaller, and in an alloy it also counts how the atoms share the space.", "Our own script averages the atoms' charges, and gives any maximum of the density on a bond between two like atoms of a non-metal or metalloid to those atoms.", "Electrons between the atoms, as in an electride, count as an atom's unless the density has a maximum there.", "The values leave out spin–orbit coupling.", "The remaining notes are on the crystal's structure and ground state.", "r²SCAN can give a metal moments that are too large, or that the real one lacks, and can choose the wrong order."], "caution": "The crystal's structure or ground state is in some doubt; see the notes after the results.", "structure": {"cell": {"a": 7.706, "b": 3.782, "c": 18.032}, "sites": [["Sc", "4c", -0.0112, 0.25, 0.0688], ["Sc", "4c", 0.3461, 0.25, 0.151], ["Sc", "4c", 0.3716, 0.25, 0.9448], ["Sc", "4c", 0.4705, 0.25, 0.7129], ["Pd", "4c", 0.2571, 0.25, 0.5535], ["Te", "4c", 0.2263, 0.25, 0.3114]], "relaxed_in": "r²SCAN", "starting_structure": "a calculated one from the Alexandria database"}, "values": {"mean_charges_e": {"Sc": 1.21, "Pd": -2.92, "Te": -1.91}, "charges_of_unlike_sites_e": {"Sc1": 1.09, "Sc2": 1.18, "Sc3": 1.38, "Sc4": 1.18}, "mean_basin_volumes_Å3": {"Sc": 14.6, "Pd": 35.8, "Te": 37.2}}, "ground_state": {"method": "r²SCAN", "program": "our DFT code", "energy_above_hull_meV_per_atom": 18, "magnetic_order": "antiferromagnetic", "kind_of_order_is_decided_in_this_method": false}, "notes_on_the_results": {"notes": ["The remaining notes are on the crystal's structure and ground state.", "The magnetic order is undecided, since the lowest states are too close to rank with confidence."]}, "run_times": {"this_property": ["Our DFT code, r²SCAN single point with Bader charges (24 atoms, 180 k-points, spin-polarised): 8.0 min on 16 vCPUs (Intel Xeon)."]}}